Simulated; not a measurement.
{"formula": "Sr2TiO4", "space_group": "I4/mmm", "property": "the electronic and static permittivities, Born charges and optical vibrations at Γ", "method": {"name": "the dielectric response, starting from the crystal as relaxed in HSEsol", "program": "our DFT code", "run_in": "HSEsol", "as_run": ["Our DFT code calculated the response to a field and the vibrations at Γ by perturbation theory in HSEsol, for the relaxed crystal."], "by_quantity": ["birefringence: HSEsol, of the electrons alone, at long wavelengths; in size", "refractive index: HSEsol, of the electrons alone, at long wavelengths"], "in_general": "Perturbation theory gives the electronic permittivity and, except in most magnets, the Born charges. Where it can't take the ground state's functional, another stands in. Harmonic vibrations give the ions' part. Against measurements, r²SCAN's electronic permittivity was typically 5% off (HSE06's 2%), at worst 31% high or 66% low, and the top frequency 3%. Across 120 crystals, r²SCAN's static permittivity was typically 4% off below 20, and 21% above. Our DFT code gives the electrons' response and force constants. A repeat uses VASP. Our own scripts take slopes where runs give only forces or Berry phases, impose symmetry and sum rules, find the modes, and apply Gonze and Lee's formulas."}, "notes": ["Our DFT code calculated the response to a field and the vibrations at Γ by perturbation theory in HSEsol, for the relaxed crystal."], "values": {"electronic_permittivity": 4.25, "static_permittivity": 48.0, "refractive_index": 2.061, "birefringence": 0.029, "lowest_optical_vibration_at_Γ_in_cm⁻¹": 120, "highest_vibration_at_Γ_without_the_longitudinal_shift_in_cm⁻¹": 590, "highest_vibration_at_Γ_with_the_longitudinal_shift_in_cm⁻¹": 753}, "structure": {"cell": {"a": 3.849, "c": 12.436}, "sites": [["Sr", "4e", 0, 0, 0.3547], ["Ti", "2a", 0, 0, 0], ["O", "4c", 0, 0.5, 0], ["O", "4e", 0, 0, 0.1577]], "relaxed_in": "HSEsol", "starting_structure": "a measured one from the Crystallography Open Database"}, "notes_on_the_results": {"notes": ["Electronic permittivity ε∞, with the ions held: 4.29 in the plane of a and b and 4.17 along c, with a mean of 4.25. Well below the gap and above the vibrations, the mean gives a refractive index of 2.061, and the birefringence is 0.029, with the lower index for a field along c.", "Born charges in e, as means over directions: Sr +2.47, Ti +6.12 (principal values +5.17, +6.59 and +6.59), O1 −2.93 (principal values −5.26, −1.98 and −1.55), O2 −2.60 (principal values −3.70, −2.05 and −2.05).", "Static permittivity, with the ions free and the cell held: 63.0 in the plane of a and b and 17.9 along c, with a mean of 48.0. Of the 43.7 that the ions add to the mean, 28.8 comes from the vibration at 143 cm⁻¹ (kinetic energy 75% O and 25% Sr) and 7.85 from that at 205 cm⁻¹ (82% Ti and 13% Sr). The polar vibrations' mean frequency, weighted by what each adds and taken over inverse squares, is 161 cm⁻¹.", "Optical vibrations at Γ, without the longitudinal shift, in cm⁻¹: 120 (×2), 143* (×2), 205* (×2), 209, 221*, 249* (×2), 284 (×2), 318, 366*, 503*, 566* (×2), 590. Those marked * are infrared-active. The lowest one's kinetic energy is 99% Sr, and the highest one's 99% O. With the field that a long polar wave brings, the highest frequency in any direction is 753 cm⁻¹, and that vibration's kinetic energy is 81% O and 17% Ti."]}, "run_times": {"this_calculation": ["Our DFT code, HSEsol DFPT Γ-point phonons with their ground state (7 atoms, 147 k-points): 28 min on 16 vCPUs (Intel Xeon).", "Our DFT code, HSEsol single point (7 atoms, 75 k-points): 18 s on 16 vCPUs (Intel Xeon).", "Our DFT code, HSEsol DFPT permittivity and Born charges with their ground state (7 atoms, 75 k-points, 144-point k-mesh for the field's response in a reduced basis, 3×3×3 k-mesh for the exact exchange in that response): 4.6 min on 16 vCPUs (AMD EPYC).", "Together these used 8.7 vCPU-hours."]}}